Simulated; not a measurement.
{"formula": "Pd2InGa5", "space_group": "Immm", "property": "plasma frequency and Fermi velocity", "method": {"name": "r²SCAN", "program": "The DFT code and BoltzTraP2 26.3.1", "known_error": "In our tests on 28 metals, its plasma frequencies missed the measured ones by 13% in the median and were mostly too high, most of all in the magnets Fe and FeSn, at 1.7 and 2.6 times the measured."}, "notes": ["BoltzTraP2 interpolated the bands from 1781 irreducible k-points. The sums over the Fermi surface are at 300 K, without spin–orbit coupling. The plasma frequency is Drude's, unscreened. All electrons are taken to have one mean free path λ, which isn't calculated. Correlations that make electrons heavier are left out."], "structure": {"cell": {"a": 3.743, "b": 8.148, "c": 9.154}, "sites": [["Pd", "4i", 0, 0, 0.2262], ["In", "2b", 0, 0.5, 0.5], ["Ga", "2c", 0.5, 0.5, 0], ["Ga", "8l", 0, 0.3089, 0.15]], "relaxed_in": "r²SCAN", "starting_structure": "a calculated one from the Alexandria database"}, "values": {"plasma_frequency_eV": 6.39, "rms_fermi_velocity_1e5_m_per_s": 9.14, "resistivity_times_mean_free_path_1e-16_ohm_m2": 11.5, "lowest_plasma_frequency_eV": 4.55, "highest_plasma_frequency_eV": 7.32, "resistivity_times_mean_free_path_along_best_axis_1e-16_ohm_m2": 8.9, "resistivity_times_mean_free_path_along_worst_axis_1e-16_ohm_m2": 21.6}, "ground_state": {"method": "r²SCAN", "program": "dft", "energy_above_hull_meV_per_atom": 60, "magnetic_order": "none"}, "notes_on_the_results": {"notes": ["The plasma frequency is 7.32 eV along a, 6.93 along c and 4.55 along b, with a root mean square of 6.39. On their own k-mesh, these sums have 0.33 states per eV and atom at the Fermi level.", "The resistivity times λ is 8.90 × 10⁻¹⁶ Ω m² along a, 9.87 along c and 21.6 along b, with a harmonic mean of 11.5."]}, "run_times": {"this_property": ["r²SCAN single point with band energies (8 atoms, 375 k-points, bands at 114 k-points): 20 s on 4 vCPUs (AMD EPYC).", "r²SCAN single point with band energies, 6 runs (8 atoms, 375 k-points): from 11 s (bands at 259 k-points) to 27 s (bands at 1,781 k-points) on 16 vCPUs (AMD EPYC), summing to 88 s.", "BoltzTraP2, band interpolation and Boltzmann transport, 4 runs (8 atoms, 5 bands): from 11 s (114 irreducible k-points) to 24 s (1,781 irreducible k-points) on 4 vCPUs (Intel Xeon), summing to 61 s.", "Together these used 29 vCPU-minutes."]}}